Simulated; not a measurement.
{"guest": "S", "face": "RuAl(100)", "about": "S in place of Ru, from the face inwards. That bears on whether it gathers at the face of a growing film of RuAl, or is buried in it. The face was cut from the crystal with a = 2.99 Å, with Al outermost.", "method": "Plane-wave PAW DFT in VASP 6.6.1, with its usual datasets at 450 eV. rev-vdW-DF2 made the structures, from the proposals of the learned potential PET-MAD. RPBE, BEEF-vdW and r²SCAN+rVV10 are single points on those, with all lengths scaled to each one's own lattice. The face is an ideal one, in a small cell with no other defect, and energies are electronic unless they say otherwise. The slab is Al40Ru32, 11.8 Å thick with its lowest 24 atoms held, in a cell of 0.72 nm² by 25.5 Å. Its k-mesh is 3×3 for structures and 4×4 shifted for energies, which are extrapolated from a Gaussian smearing of 0.2 eV, and have a dipole correction. The slab's runs have no spin, and each state was tested for a magnet from one start in rev-vdW-DF2. Against rev-vdW-DF2's, lengths are +1.0% in RPBE, +0.6% in BEEF-vdW, -0.4% in r²SCAN+rVV10. The guest is counted from H2S less H2, in the gas, and the atom that it replaces from solid Ru, which needn't be in equilibrium with this compound.", "search": "One Ru atom was replaced in each of 2 of its planes. At each site, PET-MAD relaxed 32 starts up to 1.5 Å off the site, and DFT the lowest one or two that stayed within 2.4 Å of it and left the other atoms on theirs. Any structure in which whole planes of the film had slid was set aside, even if lower, since these values are for the unfaulted film. The guest may be lower between the atoms, on top of the face, or where a neighbour has filled the site, none of which is sought here, and nor is any barrier.", "known_errors": ["Our check against measurements, mostly quoted ones, had only lone atoms in pure metals, with no halogen and only two on a lattice site. It added the interstitials' zero-point energies. For the deepest H's energy against the enthalpy of solution in the bulk, in 14 cases (H), rev-vdW-DF2 was off by a mean 0.11 eV (24% of their mean size), and by 21% in the changes between them, which met our mark. The first figure is 42% in RPBE, 52% in BEEF-vdW and 23% in r²SCAN+rVV10. For the face's state against the deepest, beside the enthalpy of segregation, in 15 cases (C, S, Si and H), rev-vdW-DF2 was off by a mean 0.29 eV (23% of their mean size), and by 56% in the changes between them, which missed our mark. The first figure is 25% in RPBE, 25% in BEEF-vdW and 30% in r²SCAN+rVV10. Those on a lattice site were off by 0.70 eV (50%) and 0.75 eV (79%), against measurements that we had marked beforehand as weak.", "In random samples, the differences between a case's states and tops moved by a mean 0.01 eV (1% of their mean size) and at most 0.10 eV, in 174 cases, with two more k-points each way in rev-vdW-DF2. Lone atoms' formation energies then moved by a mean 0.01 eV (1% of their mean size) and at most 0.14 eV, in 171 cases. The Bader charges' grid wasn't tested.", "Our DFT code, a second code with its own datasets, differed on the energies between states and tops by a mean 0.02 eV (1% of their mean size) and at most 0.14 eV, in 122 cases, and in r²SCAN+rVV10 by a mean 0.02 eV (1% of their mean size) and at most 0.15 eV, in 122 cases. It didn't repeat the formation energies.", "On lattice sites, a larger slab moved those differences in rev-vdW-DF2 by a mean 0.11 eV (13% of their mean size) and at most 0.53 eV, in 18 cases, and the formation energies by a mean 0.09 eV (5% of their mean size) and at most 0.59 eV, in 20 cases.", "Between the atoms, a larger slab moved those differences in rev-vdW-DF2 by a mean 0.08 eV (4% of their mean size) and at most 0.37 eV, in 9 cases, and the formation energies by a mean 0.05 eV (4% of their mean size) and at most 0.20 eV, in 9 cases.", "With three times the starts, on the same potential, 1 of 119 states and 1 of 15 tops were new or over 0.05 eV lower."], "sites": [{"site_under_the_outermost_atoms_Å": 1.3, "the_guest_lies": "in the site", "formation_energy_eV": {"rev-vdW-DF2": 1.57, "RPBE": 2.31, "BEEF-vdW": 2.04, "r²SCAN+rVV10": 2.15, "range": "0.74 eV, 37% of their mean size", "signs": "agree"}, "energy_over_that_at_4.3_Å_eV": {"rev-vdW-DF2": 0.27, "RPBE": 0.35, "BEEF-vdW": 0.34, "r²SCAN+rVV10": 0.48, "range": "0.21 eV, 58% of their mean size", "signs": "agree"}, "in_rev-vdW-DF2": {"move_off_the_site_Å": 0.66, "height_over_the_clean_face's_outermost_atoms_Å": -1.66, "nearest_neighbours_Å": {"Al": [2.3, 2.62, 2.63, 2.63, 2.77, 2.78], "Ru": [2.51, 2.51, 2.52]}, "bader_charge_e": -1.2, "largest_move_of_a_film_atom_Å": 0.33, "it_and_its_neighbours_Å": "S 0.00 0.00 -1.66; Al 1.89 0.00 -2.97; Ru 1.49 -1.98 -1.26; Ru 1.49 1.98 -1.26; Ru -0.46 0.00 -4.14; Al 1.74 0.00 0.30; Al -0.59 2.26 -2.86; Al -0.59 -2.26 -2.86; Al -0.60 -2.08 0.07; Al -0.60 2.08 0.07"}}, {"site_under_the_outermost_atoms_Å": 4.3, "the_guest_lies": "in the site", "formation_energy_eV": {"rev-vdW-DF2": 1.3, "RPBE": 1.96, "BEEF-vdW": 1.71, "r²SCAN+rVV10": 1.66, "range": "0.66 eV, 40% of their mean size", "signs": "agree"}, "in_rev-vdW-DF2": {"move_off_the_site_Å": 0.56, "height_over_the_clean_face's_outermost_atoms_Å": -4.65, "nearest_neighbours_Å": {"Al": [2.32, 2.6, 2.6, 2.62], "Ru": [2.54, 2.57, 2.57]}, "bader_charge_e": -1.15, "largest_move_of_a_film_atom_Å": 0.29, "it_and_its_neighbours_Å": "S 0.00 0.00 -4.65; Al 0.00 1.93 -5.94; Ru 0.00 -0.40 -7.16; Ru 2.00 1.56 -4.30; Ru -2.01 1.57 -4.30; Al 2.26 -0.50 -5.84; Al -2.26 -0.50 -5.83; Al 0.00 1.73 -2.68"}}], "doubts": ["Some of these results are doubtful; see the notes after them."], "notes_on_the_results": {"doubts": ["The state at 1.3 Å isn't the lowest that was found. A structure with the guest over 2.4 Å from the site lies 2.35 eV lower, in rev-vdW-DF2 on the structures' mesh, and such structures weren't sought for themselves."]}, "run_times": ["rev-vdW-DF2 single points on a crystal at several volumes in VASP, 2 runs (2 atoms): 370 to 379 s each on 16 vCPUs (AMD EPYC).", "RPBE single points on a crystal at several volumes in VASP, 2 runs (2 atoms): 29 to 45 s each on 16 vCPUs (AMD EPYC).", "BEEF-vdW single points on a crystal at several volumes in VASP, 2 runs (2 atoms): 378 to 384 s each on 16 vCPUs (AMD EPYC).", "r²SCAN+rVV10 single points on a crystal at several volumes in VASP, 2 runs (2 atoms): 96 to 132 s each on 16 vCPUs (AMD EPYC).", "a search with the learned potential PET-MAD, 3 runs (72 atoms): 42 to 84 s each on 16 vCPUs (AMD EPYC).", "rev-vdW-DF2 relaxation of a slab in VASP, with the learned potential PET-MAD choosing the steps, 5 runs (72 atoms): 793 to 2,216 s each on 16 vCPUs (AMD EPYC, Intel Xeon).", "rev-vdW-DF2 single point on a slab in VASP, with Bader's charges by critic2, 3 runs (72 atoms): 508 to 1,018 s each on 16 vCPUs (AMD EPYC, Intel Xeon).", "RPBE, BEEF-vdW and r²SCAN+rVV10 single points on a slab in VASP, 3 runs (72 atoms): 2,734 to 3,708 s each on 16 vCPUs (AMD EPYC, Intel Xeon).", "rev-vdW-DF2 test for spin in VASP, 3 runs (72 atoms): 1,729 to 2,596 s each on 16 vCPUs (AMD EPYC).", "rev-vdW-DF2 relaxation of a molecule, and its single points in four functionals, in VASP, 2 runs (2 to 3 atoms): 132 to 206 s each on 16 vCPUs (AMD EPYC)."]}